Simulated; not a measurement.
{"formula": "MgZr3Fe8", "space_group": "R3m", "property": "magnetic ground state among collinear orders", "method": {"name": "r²SCAN", "program": "dft", "known_error": "On metals of V to Ni other than oxides and halides in our tests, it told rightly whether a magnet has a net moment or is an antiferromagnet in 82 of 96, made strong magnets' net moments 14% too large on average, and gave moments to 13 of 22 that have no magnetic order. Its competing phases and elements may have used any of our builds. Put on one zero, their energies agreed within 0.13 meV per atom in nine of ten, but about one magnetic run in fifty ended in another state."}, "notes": ["The moments are spins alone, and a site's is that within a sphere whose radius is about 0.4 of its atom's shortest bond.", "A label such as Zr1 counts that element's sites, in the structure's order.", "Moments that are too large can reverse the polarisation's sign, as they do in iron.", "r²SCAN puts the magnetic metals Cr, Fe and Co too low in energy beside many of their compounds, so one that has been made can seem unstable, most of all where that element is among its competing phases.", "In our tests r²SCAN made most magnetic metals' net moments too large, a few by over half. A weak moment can be several times too large, and even a large one may not be real."], "caution": "Some of these results are doubtful; see the notes after them.", "values": {"magnetic_order": "ferrimagnetic", "kind_of_order_is_decided_in_this_method": true, "net_moment_μB_per_formula_unit": 14.36, "magnetisation_T": 0.96, "site_moments_μB": {"Mg": -0.18, "Zr1": -0.72, "Zr2": -0.78, "Zr3": -0.8, "Fe1": 2.45, "Fe2": 2.5, "Fe3": 2.44, "Fe4": 2.47}, "spin_polarisation_at_fermi_level_percent": -8, "list_of_orders": [{"order": "parallel spins on Fe1, Fe2, Fe3 and Fe4 with Zr1, Zr2 and Zr3 opposed", "energy_meV_per_magnetic_atom": 0}, {"order": "spins opposed in all of the Fe1–Fe3 pairs at 2.48 Å, none of the Fe2–Fe4 pairs at 2.49 Å, none of the Fe1–Fe4 pairs at 2.49 Å and none of the Fe2–Fe3 pairs at 2.50 Å", "energy_meV_per_magnetic_atom": 36}, {"order": "spins opposed in none of the Fe1–Fe3 pairs at 2.48 Å, none of the Fe2–Fe4 pairs at 2.49 Å, all of the Fe1–Fe4 pairs at 2.49 Å and none of the Fe2–Fe3 pairs at 2.50 Å", "energy_meV_per_magnetic_atom": 66}]}, "structure": {"cell": {"a": 4.983, "c": 24.427}, "sites": [["Mg", "3a", 0, 0, 0], ["Zr", "3a", 0, 0, 0.123], ["Zr", "3a", 0, 0, 0.5007], ["Zr", "3a", 0, 0, 0.6276], ["Fe", "3a", 0, 0, 0.3135], ["Fe", "3a", 0, 0, 0.8134], ["Fe", "9b", 0.1657, 0.8343, 0.3966], ["Fe", "9b", 0.1667, 0.8333, 0.8967]], "relaxed_in": "r²SCAN", "starting_structure": "a calculated one from the Alexandria database"}, "ground_state": {"method": "r²SCAN", "program": "dft", "energy_above_hull_meV_per_atom": 27}, "notes_on_the_results": {"notes": ["By their coarse meshes of k-points, the list's energies can be several meV off.", "The polarisation is averaged over about 0.1 eV, and is negative since it favours the minority spin.", "This is the lowest state found from 21 collinear starts. The list's distances and energies, per Fe, are from rougher runs with fewer k-points, on the structure relaxed from parallel spins. With the two compared states relaxed and with the full k-points, the best other state whose large spins aren't parallel lies 31 meV per Fe higher. The best other state turns over less often than the simplest orders do, as with two layers up and two down, or unevenly, as with one spin in four. Against parallel spins, the lowest of the simplest lies at +100 meV per Fe with the full k-points. The list leaves out further states, from +82 up."]}}